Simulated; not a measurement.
{"formula": "C11H18O4", "space_group": "P-1", "property": "effective masses", "method": {"name": "r²SCAN+rVV10 without spin–orbit coupling or phonons, as the bare bands' conductivity masses, averaged over each edge's carriers at 300 K", "program": "The DFT code and BoltzTraP2 26.3.1"}, "notes": ["A carrier's mass is the harmonic mean over directions.", "The distance to the next band is the least at one k-point, among the states within 0.1 eV of the edge.", "Values are capped at 50 mₑ. A heavier mass is only rough, and the interpolation's noise can make it far too light.", "Coordinates of k are in the reciprocal axes of the conventional cell.", "The remaining notes are on the crystal's structure and ground state.", "In a crystal of molecules, the gap in r²SCAN+rVV10 was typically 35 to 45% narrower than by G₀W₀ in our tests."], "values": {"electron_mass_mₑ": 8.6, "electron_masses_by_direction_mₑ": {"at 11° from b": 3.4, "at 4° from a": 19, "normal to the ab plane": "over 50"}, "electron_density_of_states_mass_mₑ": 7.9, "effective_density_of_conduction_states_at_300_K_per_cm3": 5.5e+20, "conduction_bottom_at": "zone-boundary point k = (0, 0.5, 0)", "distance_to_the_next_conduction_band_eV": 0.11, "hole_mass_mₑ": 13, "hole_masses_by_direction_mₑ": {"along b": 5.5, "at 6° from a": 18, "normal to the ab plane": "over 50"}, "hole_density_of_states_mass_mₑ": 13, "effective_density_of_valence_states_at_300_K_per_cm3": 1.1e+21, "valence_top_at": "zone-boundary point k = (0, 0.5, 0)", "distance_to_the_next_valence_band_eV": 0.0}, "structure": {"cell": {"a": 6.827, "b": 6.945, "c": 11.881, "alpha": 105.92, "beta": 98.03, "gamma": 97.56}, "sites": [["C", "2i", 0.0442, 0.231, 0.397], ["C", "2i", 0.0726, 0.6081, 0.2147], ["C", "2i", 0.1553, 0.9052, 0.6249], ["C", "2i", 0.173, 0.6342, 0.114], ["C", "2i", 0.2213, 0.5985, 0.3219], ["C", "2i", 0.2353, 0.2833, 0.0766], ["C", "2i", 0.2816, 0.3893, 0.3041], ["C", "2i", 0.2933, 0.1452, 0.9689], ["C", "2i", 0.369, 0.2964, 0.194], ["C", "2i", 0.4, 0.7736, 0.3593], ["C", "2i", 0.4135, 0.605, 0.7972], ["H", "2i", -0.001, 0.7389, 0.2418], ["H", "2i", 0.0432, 0.5284, 0.8165], ["H", "2i", 0.0783, 0.2317, 0.0791], ["H", "2i", 0.1387, 0.0314, 0.5881], ["H", "2i", 0.137, 0.616, 0.3949], ["H", "2i", 0.1823, 0.1325, 0.8906], ["H", "2i", 0.2211, 0.9634, 0.7191], ["H", "2i", 0.2564, 0.818, 0.5775], ["H", "2i", 0.2923, -0.0054, 0.9799], ["H", "2i", 0.328, 0.569, 0.7069], ["H", "2i", 0.3664, 0.1373, 0.192], ["H", "2i", 0.3481, 0.9188, 0.3875], ["H", "2i", 0.3406, 0.708, 0.8578], ["H", "2i", 0.3857, 0.3931, 0.3838], ["H", "2i", 0.4034, 0.4651, 0.8226], ["H", "2i", 0.4423, 0.2054, 0.9567], ["H", "2i", 0.4803, 0.7784, 0.2867], ["H", "2i", 0.5082, 0.7617, 0.433], ["O", "2i", 0.0979, 0.247, 0.2953], ["O", "2i", 0.1455, 0.3164, 0.4952], ["O", "2i", 0.1908, 0.7908, 0.0866], ["O", "2i", 0.2509, 0.4804, 0.0527]], "relaxed_in": "r²SCAN+rVV10", "starting_structure": "a measured one from the Crystallography Open Database"}, "ground_state": {"method": "r²SCAN+rVV10", "program": "dft", "energy_above_hull_meV_per_atom": 125, "magnetic_order": "none"}, "notes_on_the_results": {"notes": ["Electrons, whose edge lies at the zone-boundary point k = (0, 0.5, 0): 3.39 mₑ at 11° from b, 18.9 at 4° from a and 2300 normal to the ab plane, with a harmonic mean of 8.62. Their density-of-states mass, with all bands and valleys, is 7.87 mₑ. At the edge's own wavevector, the next band lies 0.23 eV higher. Among the states within 0.1 eV of the edge, that vertical distance falls to about 0.11 eV.", "Holes, whose edge lies at the zone-boundary point k = (0, 0.5, 0): 5.55 mₑ along b, 18.1 at 6° from a and 550 normal to the ab plane, with a harmonic mean of 12.6. Their density-of-states mass, with all bands and valleys, is 12.8 mₑ. At the edge's own wavevector, the next band lies 0.01 eV lower. Among the states within 0.1 eV of the edge, that vertical distance falls to zero.", "The remaining notes are on the crystal's structure and ground state.", "Its volume ends 6% smaller than in the measured structure from which it began. The calculation leaves out thermal and zero-point expansion."], "on_the_method": {"known_error": "We have no test on crystals of molecules or on bands as narrow as its electrons' and holes', whose masses depend strongly on the functional, and whose real carriers often hop as small polarons."}}, "run_times": {"this_property": ["r²SCAN+rVV10 single point with band energies, 4 runs (66 atoms, 24 k-points): from 43 s (bands at 58 k-points) to 81 s (bands at 320 k-points) on 16 vCPUs (Intel Xeon), summing to 4.2 min.", "BoltzTraP2, band interpolation and Boltzmann transport (66 atoms, 7 bands, 279 irreducible k-points): 4 s on 4 vCPUs (AMD EPYC).", "Together these used 67 vCPU-minutes."]}}